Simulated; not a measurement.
{"formula": "Hf2N2S", "space_group": "P-3m1", "property": "relaxed structure and formation energy", "method": {"name": "r²SCAN", "program": "dft", "known_error": "On compounds other than oxides and halides in our tests, it missed measured formation enthalpies by 0.06 eV per atom and volumes by 1.6% on average. Its competing phases and elements may have used any of our builds. Put on one zero, their energies agreed within 0.13 meV per atom in nine of ten, but about one magnetic run in fifty ended in another state."}, "notes": ["A learned potential took the relaxation's first steps, and DFT finished it. No distortion of lower symmetry was looked for, except any that an order of spins or orbitals brings, so the crystal may be unstable against one.", "The values with spin–orbit coupling rest on a further run, with no atom moved. All the others leave it out.", "The hull is built from a list of measured and predicted phases of these elements, in the same method. Most of those were relaxed by a learned potential and then loosely by DFT, which in a few left the potential's cell as it was.", "In our tests the cohesive energies of 22 transition metals missed by 0.4 eV per atom on average, and a compound carries its elements' errors in proportion.", "The formation energy is relative to hcp Hf, N₂ molecules and orthorhombic S₈.", "A real form can lie above another if it is made at high pressure or temperature. DFT can also misrank two forms, as r²SCAN puts rutile above anatase, and hcp Co above bcc.", "The gap in r²SCAN is typically 20 to 30% too narrow, by our tests."], "values": {"formation_energy_eV_per_atom": -1.981, "energy_above_hull_meV_per_atom": 15, "cohesive_energy_eV_per_atom": 7.03, "band_gap_eV": 1.2, "gap_is_direct": false, "least_direct_gap_eV": 2.32, "density_g_per_cm3": 9.73, "volume_Å3_per_atom": 14.24, "magnetic_order": "none", "formation_energy_with_spin_orbit_eV_per_atom": -1.976, "band_gap_with_spin_orbit_eV": 1.2, "least_direct_gap_with_spin_orbit_eV": 2.32, "dimensions_of_bonding": 3, "is_polar": false, "nearest_neighbours_Å": {"Hf–N": 2.11, "Hf–S": 2.81}, "neighbours": {"Hf": "4 N (3 at 2.11 and 1 at 2.17 Å) and 3 S at 2.81 Å", "N": "4 Hf (3 at 2.11 and 1 at 2.17 Å)", "S": "6 Hf at 2.81 Å"}, "shortest_distances_of_other_pairs_Å": {"Hf–Hf": 3.33}, "lowest_mixture_of_other_formulas": [{"formula": "Hf3N4", "space_group": "Pnma", "share_of_atoms": 0.7, "formation_energy_eV_per_atom": -1.873, "structure_is_from": "the Materials Project"}, {"formula": "HfS2", "space_group": "P-3m1", "share_of_atoms": 0.3, "formation_energy_eV_per_atom": -1.804, "structure_is_from": "the Materials Project"}], "energy_above_that_mixture_meV_per_atom": -128}, "structure": {"cell": {"a": 3.579, "c": 6.418}, "sites": [["Hf", "2d", "1/3", "2/3", 0.2966], ["N", "2d", "1/3", "2/3", 0.6342], ["S", "1a", 0, 0, 0]], "relaxed_in": "r²SCAN", "before_relaxation": {"source": "a calculated one from the Materials Project", "space_group": "P-3m1", "cell": {"a": 3.57, "c": 6.398}, "sites": [["Hf", "2d", "1/3", "2/3", 0.2968], ["N", "2d", "1/3", "2/3", 0.6343], ["S", "1a", 0, 0, 0]]}}, "notes_on_the_results": {"notes": ["Through its 4 N and 3 S, Hf shares edges with 12 Hf, and corners with 3 Hf.", "The crystal lies 15 meV per atom above another structure of this formula, one built by analogy with a form of Zr₂N₂S, in space group P6_3/mmc. That structure has a formation energy of −1.996 eV per atom and 14.2 Å³ per atom, and is listed with 10 atoms in its primitive cell. On its own mesh of k-points, that structure's gap is 1.3 eV in r²SCAN.", "The relaxed crystal is itself among the listed phases, one from the Materials Project, and the Materials Project or the COD lists a sample in its space group.", "No moments survive from a start with parallel spins.", "The band gap is indirect, from Γ to K. The least direct gap lies at K."]}, "run_times": {"relaxation_and_ground_state": ["r²SCAN single point, 3 runs (5 atoms): from 4 s (108 k-points) to 8 s (196 k-points, spin-polarised) on 4 vCPUs (AMD EPYC), summing to 18 s.", "r²SCAN relaxation (5 atoms, 196 k-points, 5 steps): 6 s on 4 vCPUs (AMD EPYC).", "r²SCAN single point with band energies, 2 runs (5 atoms, 196 k-points): 4 s (bands at 7 k-points) and 6 s (bands at 118 k-points) on 4 vCPUs (AMD EPYC).", "r²SCAN+SOC single point with band energies (5 atoms, 108 k-points, bands at 11 k-points): 7 s on 4 vCPUs (AMD EPYC).", "Together these used 2.7 vCPU-minutes."]}}